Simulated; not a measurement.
{"series": "A film of a wurtzite-type crystal (0001), 8 cation planes thick, at the polar bulk's lattice, between Rh(111) electrodes", "what_changes": "the film", "about": "These values are gathered from the members' own records, and the series may have further members that aren't given here. A pair of members is compared in the methods that have both. The methods disagree on it if two put it in opposite orders, each by more than any stated margin, and it's otherwise too close to tell if one is within that margin. Signs are counted likewise. A percentage is null where the mean size is within the margin. Agreement between methods doesn't show that they're right.", "quantities": [{"quantity": "the electron barrier at the top electrode, with the polarisation pointing towards it, with HSE06's band edges, in eV", "methods_and_checks": ["Each is a shorted, periodic stack at 0 K, relaxed in r²SCAN+rVV10 in VASP from one domain, with interfaces that the learned potential PET-MAD proposed. The other methods are single points on that structure. The electrodes are strained onto the film, by amounts and in cells that can differ between members. An alloy is one ordered arrangement. A stack with an electrode of pure Fe, Co or Ni has collinear spin, and any other has no spin, even if it's magnetic. A barrier is the distance from the Fermi level to the film's band edge, extrapolated to its outermost cations along the straight line of the electrostatic potential at its middle's atoms, whose slope is the field. In a polar (001) fluorite that line is fitted with a tail from each face, which falls to 31% a plane, so its field is the one that the middle would have without the faces' distortions. The values with HSE06's edges are r²SCAN+rVV10's, moved by HSE06's shift of the edge in the film's bulk, so for one bulk their changes are r²SCAN+rVV10's own. These ideal interfaces miss our marks against measured ones, which are rough, oxidised and full of defects. Our 52 barriers with HSE06's edges are a mean of 0.6 eV (28%) off, counting three that we couldn't calculate as wholly wrong, and their changes between electrodes 0.47 eV (94%), with 71% of signs right. In GaN the Fermi level always came out too near the valence band, by up to 1.2 eV. In our own tests, HSE06 in the whole stack differed from its edges alone by a mean of 0.15 eV, and by up to 0.7 (25%). An electrode twice as thick moved two stacks' barriers by up to 0.07 eV (3%), and Quantum ESPRESSO matched VASP's PBEsol barriers to a mean of 0.01 eV (under 1%). Faces of nearly the same energy can have very different barriers, and the search can miss a lower one. Between HfO₂, Hf₀.₅Zr₀.₅O₂ and ZrO₂ on one electrode, beyond the usual shift between those films, 30% of the barriers differed by over 0.25 eV (14% of their mean), and the worst by 2.5 eV, which can reverse the change on switching. So such a difference may come from the face that was found, and not from the film or electrode."], "members": [{"member": "AlN", "note": "Its cell has 25 Å², with an electrode strained by up to 0%.", "HSE06's edges on r²SCAN+rVV10's line-up": 3.41}, {"member": "Al₀.₆₇Sc₀.₃₃N", "note": "Its cell has 83 Å², with an electrode strained by up to 1%.", "HSE06's edges on r²SCAN+rVV10's line-up": 2.17}, {"member": "Al₀.₈₆B₀.₁₄N", "note": "Its cell has 56 Å², with an electrode strained by up to 0%.", "HSE06's edges on r²SCAN+rVV10's line-up": 2.94}, {"member": "Al₀.₈₆Sc₀.₁₄N", "note": "Its cell has 61 Å², with an electrode strained by up to 4%.", "HSE06's edges on r²SCAN+rVV10's line-up": 2.66}, {"member": "GaN", "note": "Its cell has 26 Å², with an electrode strained by up to 3%.", "HSE06's edges on r²SCAN+rVV10's line-up": 1.81}, {"member": "Ga₀.₆₇Sc₀.₃₃N", "note": "Its cell has 85 Å², with an electrode strained by up to 2%.", "HSE06's edges on r²SCAN+rVV10's line-up": 2.51}, {"member": "ZnO", "note": "Its cell has 27 Å², with an electrode strained by up to 4%. It has doubts on carriers that may spill into the film in r²SCAN+rVV10.", "HSE06's edges on r²SCAN+rVV10's line-up": 0.79}, {"member": "Zn₀.₆₇Mg₀.₃₃O", "note": "Its cell has 82 Å², with an electrode strained by up to 0%. It has doubts on carriers that may spill into the film in r²SCAN+rVV10.", "HSE06's edges on r²SCAN+rVV10's line-up": 1.22}]}, {"quantity": "the electron barrier at the top electrode, with the polarisation pointing towards it, in eV", "methods_and_checks": ["Each is a shorted, periodic stack at 0 K, relaxed in r²SCAN+rVV10 in VASP from one domain, with interfaces that the learned potential PET-MAD proposed. The other methods are single points on that structure. The electrodes are strained onto the film, by amounts and in cells that can differ between members. An alloy is one ordered arrangement. A stack with an electrode of pure Fe, Co or Ni has collinear spin, and any other has no spin, even if it's magnetic. A barrier is the distance from the Fermi level to the film's band edge, extrapolated to its outermost cations along the straight line of the electrostatic potential at its middle's atoms, whose slope is the field. In a polar (001) fluorite that line is fitted with a tail from each face, which falls to 31% a plane, so its field is the one that the middle would have without the faces' distortions. These ideal interfaces miss our marks against measured ones, which are rough, oxidised and full of defects. Our 52 barriers with HSE06's edges are a mean of 0.6 eV (28%) off, counting three that we couldn't calculate as wholly wrong, and their changes between electrodes 0.47 eV (94%), with 71% of signs right. In GaN the Fermi level always came out too near the valence band, by up to 1.2 eV. In our own tests, HSE06 in the whole stack differed from its edges alone by a mean of 0.15 eV, and by up to 0.7 (25%). An electrode twice as thick moved two stacks' barriers by up to 0.07 eV (3%), and Quantum ESPRESSO matched VASP's PBEsol barriers to a mean of 0.01 eV (under 1%). Faces of nearly the same energy can have very different barriers, and the search can miss a lower one. Between HfO₂, Hf₀.₅Zr₀.₅O₂ and ZrO₂ on one electrode, beyond the usual shift between those films, 30% of the barriers differed by over 0.25 eV (14% of their mean), and the worst by 2.5 eV, which can reverse the change on switching. So such a difference may come from the face that was found, and not from the film or electrode."], "members": [{"member": "AlN", "note": "Its cell has 25 Å², with an electrode strained by up to 0%.", "r²SCAN+rVV10": 3.32, "PBEsol": 2.8, "LDA": 2.89, "RPBE": 2.88, "TASK": 4.18}, {"member": "Al₀.₆₇Sc₀.₃₃N", "note": "Its cell has 83 Å², with an electrode strained by up to 1%.", "r²SCAN+rVV10": 1.83, "PBEsol": 1.54, "LDA": 1.49, "RPBE": 1.63, "TASK": 2.28}, {"member": "Al₀.₈₆B₀.₁₄N", "note": "Its cell has 56 Å², with an electrode strained by up to 0%.", "r²SCAN+rVV10": 2.82, "PBEsol": 2.39, "LDA": 2.47, "RPBE": 2.45, "TASK": 3.58}, {"member": "Al₀.₈₆Sc₀.₁₄N", "note": "Its cell has 61 Å², with an electrode strained by up to 4%.", "r²SCAN+rVV10": 2.33, "PBEsol": 2.01, "LDA": 1.96, "RPBE": 2.1, "TASK": 2.76}, {"member": "GaN", "note": "Its cell has 26 Å², with an electrode strained by up to 3%.", "r²SCAN+rVV10": 1.43, "PBEsol": 1.15, "LDA": 1.2, "RPBE": 1.21}, {"member": "Ga₀.₆₇Sc₀.₃₃N", "note": "Its cell has 85 Å², with an electrode strained by up to 2%.", "r²SCAN+rVV10": 2.18, "PBEsol": 1.88, "LDA": 1.93, "RPBE": 1.98}, {"member": "ZnO", "note": "Its cell has 27 Å², with an electrode strained by up to 4%. It has doubts on carriers that may spill into the film in r²SCAN+rVV10.", "r²SCAN+rVV10": 0.34, "PBEsol": 0.05, "LDA": 0.07, "RPBE": 0.19}, {"member": "Zn₀.₆₇Mg₀.₃₃O", "note": "Its cell has 82 Å², with an electrode strained by up to 0%. It has doubts on carriers that may spill into the film in r²SCAN+rVV10.", "r²SCAN+rVV10": 0.82, "PBEsol": 0.5, "LDA": 0.51, "RPBE": 0.67}], "agreement": {"margin": 0.05, "all methods": {"on_each_member's_sign": {"agree": 7, "disagree": 0, "too_close_to_tell": 1}, "on_each_pair's_order": {"agree": 27, "disagree": 0, "too_close_to_tell": 1}}, "PBEsol against r²SCAN+rVV10": {"on_each_member's_sign": {"agree": 7, "disagree": 0, "too_close_to_tell": 1}, "on_each_pair's_order": {"agree": 28, "disagree": 0}, "mean_difference": -0.344, "mean_absolute_difference_as_percent_of_the_mean_size": 18.2, "mean_absolute_difference_in_changes_between_members_as_percent_of_their_mean_size": 7.3}, "LDA against r²SCAN+rVV10": {"on_each_member's_sign": {"agree": 8, "disagree": 0}, "on_each_pair's_order": {"agree": 27, "disagree": 0, "too_close_to_tell": 1}, "mean_difference": -0.319, "mean_absolute_difference_as_percent_of_the_mean_size": 16.9, "mean_absolute_difference_in_changes_between_members_as_percent_of_their_mean_size": 6.7}, "RPBE against r²SCAN+rVV10": {"on_each_member's_sign": {"agree": 8, "disagree": 0}, "on_each_pair's_order": {"agree": 28, "disagree": 0}, "mean_difference": -0.245, "mean_absolute_difference_as_percent_of_the_mean_size": 13.0, "mean_absolute_difference_in_changes_between_members_as_percent_of_their_mean_size": 9.6}, "TASK against r²SCAN+rVV10": {"on_each_member's_sign": {"agree": 4, "disagree": 0}, "on_each_pair's_order": {"agree": 6, "disagree": 0}, "mean_difference": 0.625, "mean_absolute_difference_as_percent_of_the_mean_size": 24.3, "mean_absolute_difference_in_changes_between_members_as_percent_of_their_mean_size": 32.3}}}, {"quantity": "the electron barrier at the top electrode, with the polarisation pointing away from it, with HSE06's band edges, in eV", "methods_and_checks": ["Each is a shorted, periodic stack at 0 K, relaxed in r²SCAN+rVV10 in VASP from one domain, with interfaces that the learned potential PET-MAD proposed. The other methods are single points on that structure. The electrodes are strained onto the film, by amounts and in cells that can differ between members. An alloy is one ordered arrangement. A stack with an electrode of pure Fe, Co or Ni has collinear spin, and any other has no spin, even if it's magnetic. A barrier is the distance from the Fermi level to the film's band edge, extrapolated to its outermost cations along the straight line of the electrostatic potential at its middle's atoms, whose slope is the field. In a polar (001) fluorite that line is fitted with a tail from each face, which falls to 31% a plane, so its field is the one that the middle would have without the faces' distortions. The values with HSE06's edges are r²SCAN+rVV10's, moved by HSE06's shift of the edge in the film's bulk, so for one bulk their changes are r²SCAN+rVV10's own. These ideal interfaces miss our marks against measured ones, which are rough, oxidised and full of defects. Our 52 barriers with HSE06's edges are a mean of 0.6 eV (28%) off, counting three that we couldn't calculate as wholly wrong, and their changes between electrodes 0.47 eV (94%), with 71% of signs right. In GaN the Fermi level always came out too near the valence band, by up to 1.2 eV. In our own tests, HSE06 in the whole stack differed from its edges alone by a mean of 0.15 eV, and by up to 0.7 (25%). An electrode twice as thick moved two stacks' barriers by up to 0.07 eV (3%), and Quantum ESPRESSO matched VASP's PBEsol barriers to a mean of 0.01 eV (under 1%). Faces of nearly the same energy can have very different barriers, and the search can miss a lower one. Between HfO₂, Hf₀.₅Zr₀.₅O₂ and ZrO₂ on one electrode, beyond the usual shift between those films, 30% of the barriers differed by over 0.25 eV (14% of their mean), and the worst by 2.5 eV, which can reverse the change on switching. So such a difference may come from the face that was found, and not from the film or electrode."], "members": [{"member": "AlN", "note": "Its cell has 25 Å², with an electrode strained by up to 0%.", "HSE06's edges on r²SCAN+rVV10's line-up": 3.49}, {"member": "Al₀.₆₇Sc₀.₃₃N", "note": "Its cell has 83 Å², with an electrode strained by up to 1%.", "HSE06's edges on r²SCAN+rVV10's line-up": 2.11}, {"member": "Al₀.₈₆B₀.₁₄N", "note": "Its cell has 56 Å², with an electrode strained by up to 0%.", "HSE06's edges on r²SCAN+rVV10's line-up": 3.85}, {"member": "Al₀.₈₆Sc₀.₁₄N", "note": "Its cell has 61 Å², with an electrode strained by up to 4%.", "HSE06's edges on r²SCAN+rVV10's line-up": 2.57}, {"member": "GaN", "note": "Its cell has 26 Å², with an electrode strained by up to 3%.", "HSE06's edges on r²SCAN+rVV10's line-up": 1.64}, {"member": "Ga₀.₆₇Sc₀.₃₃N", "note": "Its cell has 85 Å², with an electrode strained by up to 2%.", "HSE06's edges on r²SCAN+rVV10's line-up": 2.22}, {"member": "ZnO", "note": "Its cell has 27 Å², with an electrode strained by up to 4%. It has doubts on carriers that may spill into the film in r²SCAN+rVV10.", "HSE06's edges on r²SCAN+rVV10's line-up": 0.09}, {"member": "Zn₀.₆₇Mg₀.₃₃O", "note": "Its cell has 82 Å², with an electrode strained by up to 0%. It has doubts on carriers that may spill into the film in r²SCAN+rVV10.", "HSE06's edges on r²SCAN+rVV10's line-up": 0.66}]}, {"quantity": "the electron barrier at the top electrode, with the polarisation pointing away from it, in eV", "methods_and_checks": ["Each is a shorted, periodic stack at 0 K, relaxed in r²SCAN+rVV10 in VASP from one domain, with interfaces that the learned potential PET-MAD proposed. The other methods are single points on that structure. The electrodes are strained onto the film, by amounts and in cells that can differ between members. An alloy is one ordered arrangement. A stack with an electrode of pure Fe, Co or Ni has collinear spin, and any other has no spin, even if it's magnetic. A barrier is the distance from the Fermi level to the film's band edge, extrapolated to its outermost cations along the straight line of the electrostatic potential at its middle's atoms, whose slope is the field. In a polar (001) fluorite that line is fitted with a tail from each face, which falls to 31% a plane, so its field is the one that the middle would have without the faces' distortions. These ideal interfaces miss our marks against measured ones, which are rough, oxidised and full of defects. Our 52 barriers with HSE06's edges are a mean of 0.6 eV (28%) off, counting three that we couldn't calculate as wholly wrong, and their changes between electrodes 0.47 eV (94%), with 71% of signs right. In GaN the Fermi level always came out too near the valence band, by up to 1.2 eV. In our own tests, HSE06 in the whole stack differed from its edges alone by a mean of 0.15 eV, and by up to 0.7 (25%). An electrode twice as thick moved two stacks' barriers by up to 0.07 eV (3%), and Quantum ESPRESSO matched VASP's PBEsol barriers to a mean of 0.01 eV (under 1%). Faces of nearly the same energy can have very different barriers, and the search can miss a lower one. Between HfO₂, Hf₀.₅Zr₀.₅O₂ and ZrO₂ on one electrode, beyond the usual shift between those films, 30% of the barriers differed by over 0.25 eV (14% of their mean), and the worst by 2.5 eV, which can reverse the change on switching. So such a difference may come from the face that was found, and not from the film or electrode."], "members": [{"member": "AlN", "note": "Its cell has 25 Å², with an electrode strained by up to 0%.", "r²SCAN+rVV10": 3.4, "PBEsol": 2.85, "LDA": 2.96, "RPBE": 2.94, "TASK": 4.28}, {"member": "Al₀.₆₇Sc₀.₃₃N", "note": "Its cell has 83 Å², with an electrode strained by up to 1%.", "r²SCAN+rVV10": 1.77, "PBEsol": 1.45, "LDA": 1.41, "RPBE": 1.56, "TASK": 2.21}, {"member": "Al₀.₈₆B₀.₁₄N", "note": "Its cell has 56 Å², with an electrode strained by up to 0%.", "r²SCAN+rVV10": 3.73, "PBEsol": 3.19, "LDA": 3.29, "RPBE": 3.27, "TASK": 4.58}, {"member": "Al₀.₈₆Sc₀.₁₄N", "note": "Its cell has 61 Å², with an electrode strained by up to 4%.", "r²SCAN+rVV10": 2.25, "PBEsol": 1.91, "LDA": 1.87, "RPBE": 2.01, "TASK": 2.67}, {"member": "GaN", "note": "Its cell has 26 Å², with an electrode strained by up to 3%.", "r²SCAN+rVV10": 1.27, "PBEsol": 0.98, "LDA": 1.04, "RPBE": 1.04}, {"member": "Ga₀.₆₇Sc₀.₃₃N", "note": "Its cell has 85 Å², with an electrode strained by up to 2%.", "r²SCAN+rVV10": 1.89, "PBEsol": 1.6, "LDA": 1.65, "RPBE": 1.7}, {"member": "ZnO", "note": "Its cell has 27 Å², with an electrode strained by up to 4%. It has doubts on carriers that may spill into the film in r²SCAN+rVV10.", "r²SCAN+rVV10": -0.36, "PBEsol": -0.61, "LDA": -0.59, "RPBE": -0.47}, {"member": "Zn₀.₆₇Mg₀.₃₃O", "note": "Its cell has 82 Å², with an electrode strained by up to 0%. It has doubts on carriers that may spill into the film in r²SCAN+rVV10.", "r²SCAN+rVV10": 0.27, "PBEsol": -0.06, "LDA": -0.04, "RPBE": 0.11}], "agreement": {"margin": 0.05, "all methods": {"on_each_member's_sign": {"agree": 7, "disagree": 1}, "on_each_pair's_order": {"agree": 28, "disagree": 0}}, "PBEsol against r²SCAN+rVV10": {"on_each_member's_sign": {"agree": 7, "disagree": 1}, "on_each_pair's_order": {"agree": 28, "disagree": 0}, "mean_difference": -0.364, "mean_absolute_difference_as_percent_of_the_mean_size": 19.5, "mean_absolute_difference_in_changes_between_members_as_percent_of_their_mean_size": 7.4}, "LDA against r²SCAN+rVV10": {"on_each_member's_sign": {"agree": 7, "disagree": 0, "too_close_to_tell": 1}, "on_each_pair's_order": {"agree": 28, "disagree": 0}, "mean_difference": -0.329, "mean_absolute_difference_as_percent_of_the_mean_size": 17.6, "mean_absolute_difference_in_changes_between_members_as_percent_of_their_mean_size": 6.3}, "RPBE against r²SCAN+rVV10": {"on_each_member's_sign": {"agree": 8, "disagree": 0}, "on_each_pair's_order": {"agree": 28, "disagree": 0}, "mean_difference": -0.258, "mean_absolute_difference_as_percent_of_the_mean_size": 13.8, "mean_absolute_difference_in_changes_between_members_as_percent_of_their_mean_size": 8.7}, "TASK against r²SCAN+rVV10": {"on_each_member's_sign": {"agree": 4, "disagree": 0}, "on_each_pair's_order": {"agree": 6, "disagree": 0}, "mean_difference": 0.648, "mean_absolute_difference_as_percent_of_the_mean_size": 23.2, "mean_absolute_difference_in_changes_between_members_as_percent_of_their_mean_size": 25.5}}}, {"quantity": "the upward polarisation in the film's middle, as a share of the bulk's at the same strain, after relaxing from the upward state", "methods_and_checks": ["Each is a shorted, periodic stack at 0 K, relaxed in r²SCAN+rVV10 in VASP from one domain, with interfaces that the learned potential PET-MAD proposed. The other methods are single points on that structure. The electrodes are strained onto the film, by amounts and in cells that can differ between members. An alloy is one ordered arrangement. A stack with an electrode of pure Fe, Co or Ni has collinear spin, and any other has no spin, even if it's magnetic. The barriers' changes on switching also miss our mark. Eight are a mean of 0.7 eV (130%) from measured ones, which is worse than guessing no change. SrRuO₃'s screening length on BaTiO₃ is 2.1 and 3.4 times two measured ones. An electrode twice as thick moved two stacks' changes by 0.05 eV (14 and 10%). Faces of nearly the same energy can have very different barriers, and the search can miss a lower one. Between HfO₂, Hf₀.₅Zr₀.₅O₂ and ZrO₂ on one electrode, beyond the usual shift between those films, 30% of the barriers differed by over 0.25 eV (14% of their mean), and the worst by 2.5 eV, which can reverse the change on switching. So such a difference may come from the face that was found, and not from the film or electrode."], "members": [{"member": "AlN", "note": "Its cell has 25 Å², with an electrode strained by up to 0%.", "r²SCAN+rVV10": 1.0}, {"member": "Al₀.₆₇Sc₀.₃₃N", "note": "Its cell has 83 Å², with an electrode strained by up to 1%.", "r²SCAN+rVV10": 1.0}, {"member": "Al₀.₈₆B₀.₁₄N", "note": "Its cell has 56 Å², with an electrode strained by up to 0%.", "r²SCAN+rVV10": 0.98}, {"member": "Al₀.₈₆Sc₀.₁₄N", "note": "Its cell has 61 Å², with an electrode strained by up to 4%.", "r²SCAN+rVV10": 1.0}, {"member": "GaN", "note": "Its cell has 26 Å², with an electrode strained by up to 3%.", "r²SCAN+rVV10": 1.0}, {"member": "Ga₀.₆₇Sc₀.₃₃N", "note": "Its cell has 85 Å², with an electrode strained by up to 2%.", "r²SCAN+rVV10": 1.01}, {"member": "ZnO", "note": "Its cell has 27 Å², with an electrode strained by up to 4%. It has doubts on carriers that may spill into the film in r²SCAN+rVV10.", "r²SCAN+rVV10": 1.02}, {"member": "Zn₀.₆₇Mg₀.₃₃O", "note": "Its cell has 82 Å², with an electrode strained by up to 0%. It has doubts on carriers that may spill into the film in r²SCAN+rVV10.", "r²SCAN+rVV10": 1.02}]}, {"quantity": "the top electrode's electron barrier with the polarisation pointing away from it, less that with it pointing towards it, in eV", "methods_and_checks": ["Each is a shorted, periodic stack at 0 K, relaxed in r²SCAN+rVV10 in VASP from one domain, with interfaces that the learned potential PET-MAD proposed. The other methods are single points on that structure. The electrodes are strained onto the film, by amounts and in cells that can differ between members. An alloy is one ordered arrangement. A stack with an electrode of pure Fe, Co or Ni has collinear spin, and any other has no spin, even if it's magnetic. A barrier is the distance from the Fermi level to the film's band edge, extrapolated to its outermost cations along the straight line of the electrostatic potential at its middle's atoms, whose slope is the field. In a polar (001) fluorite that line is fitted with a tail from each face, which falls to 31% a plane, so its field is the one that the middle would have without the faces' distortions. A cubic electrode on a perovskite starts from one registry in both polarities, and otherwise each polarity has its own lowest interfaces. A change in their bonding can outweigh the imperfect screening, and reverse the sign. The barriers' changes on switching also miss our mark. Eight are a mean of 0.7 eV (130%) from measured ones, which is worse than guessing no change. SrRuO₃'s screening length on BaTiO₃ is 2.1 and 3.4 times two measured ones. An electrode twice as thick moved two stacks' changes by 0.05 eV (14 and 10%). Faces of nearly the same energy can have very different barriers, and the search can miss a lower one. Between HfO₂, Hf₀.₅Zr₀.₅O₂ and ZrO₂ on one electrode, beyond the usual shift between those films, 30% of the barriers differed by over 0.25 eV (14% of their mean), and the worst by 2.5 eV, which can reverse the change on switching. So such a difference may come from the face that was found, and not from the film or electrode."], "members": [{"member": "AlN", "note": "Its cell has 25 Å², with an electrode strained by up to 0%.", "r²SCAN+rVV10": 0.08, "PBEsol": 0.05, "LDA": 0.07, "RPBE": 0.06, "TASK": 0.1}, {"member": "Al₀.₆₇Sc₀.₃₃N", "note": "Its cell has 83 Å², with an electrode strained by up to 1%.", "r²SCAN+rVV10": -0.06, "PBEsol": -0.09, "LDA": -0.07, "RPBE": -0.08, "TASK": -0.07}, {"member": "Al₀.₈₆B₀.₁₄N", "note": "Its cell has 56 Å², with an electrode strained by up to 0%.", "r²SCAN+rVV10": 0.91, "PBEsol": 0.8, "LDA": 0.82, "RPBE": 0.82, "TASK": 0.99}, {"member": "Al₀.₈₆Sc₀.₁₄N", "note": "Its cell has 61 Å², with an electrode strained by up to 4%.", "r²SCAN+rVV10": -0.09, "PBEsol": -0.1, "LDA": -0.09, "RPBE": -0.1, "TASK": -0.09}, {"member": "GaN", "note": "Its cell has 26 Å², with an electrode strained by up to 3%.", "r²SCAN+rVV10": -0.17, "PBEsol": -0.17, "LDA": -0.17, "RPBE": -0.17}, {"member": "Ga₀.₆₇Sc₀.₃₃N", "note": "Its cell has 85 Å², with an electrode strained by up to 2%.", "r²SCAN+rVV10": -0.29, "PBEsol": -0.29, "LDA": -0.28, "RPBE": -0.28}, {"member": "ZnO", "note": "Its cell has 27 Å², with an electrode strained by up to 4%. It has doubts on carriers that may spill into the film in r²SCAN+rVV10.", "r²SCAN+rVV10": -0.7, "PBEsol": -0.65, "LDA": -0.65, "RPBE": -0.67}, {"member": "Zn₀.₆₇Mg₀.₃₃O", "note": "Its cell has 82 Å², with an electrode strained by up to 0%. It has doubts on carriers that may spill into the film in r²SCAN+rVV10.", "r²SCAN+rVV10": -0.56, "PBEsol": -0.57, "LDA": -0.56, "RPBE": -0.56}], "agreement": {"margin": 0.05, "all methods": {"on_each_member's_sign": {"agree": 7, "disagree": 0, "too_close_to_tell": 1}, "on_each_pair's_order": {"agree": 27, "disagree": 0, "too_close_to_tell": 1}}, "PBEsol against r²SCAN+rVV10": {"on_each_member's_sign": {"agree": 7, "disagree": 0, "too_close_to_tell": 1}, "on_each_pair's_order": {"agree": 27, "disagree": 0, "too_close_to_tell": 1}, "mean_difference": -0.0175, "mean_absolute_difference_as_percent_of_the_mean_size": 8.4, "mean_absolute_difference_in_changes_between_members_as_percent_of_their_mean_size": 8.9}, "LDA against r²SCAN+rVV10": {"on_each_member's_sign": {"agree": 8, "disagree": 0}, "on_each_pair's_order": {"agree": 27, "disagree": 0, "too_close_to_tell": 1}, "mean_difference": -0.00625, "mean_absolute_difference_as_percent_of_the_mean_size": 5.9, "mean_absolute_difference_in_changes_between_members_as_percent_of_their_mean_size": 7.3}, "RPBE against r²SCAN+rVV10": {"on_each_member's_sign": {"agree": 8, "disagree": 0}, "on_each_pair's_order": {"agree": 27, "disagree": 0, "too_close_to_tell": 1}, "mean_difference": -0.0125, "mean_absolute_difference_as_percent_of_the_mean_size": 6.3, "mean_absolute_difference_in_changes_between_members_as_percent_of_their_mean_size": 7.0}, "TASK against r²SCAN+rVV10": {"on_each_member's_sign": {"agree": 4, "disagree": 0}, "on_each_pair's_order": {"agree": 5, "disagree": 0, "too_close_to_tell": 1}, "mean_difference": 0.0225, "mean_absolute_difference_as_percent_of_the_mean_size": 9.6, "mean_absolute_difference_in_changes_between_members_as_percent_of_their_mean_size": 9.2}}}, {"quantity": "the top electrode's effective screening length, in Å", "methods_and_checks": ["Each is a shorted, periodic stack at 0 K, relaxed in r²SCAN+rVV10 in VASP from one domain, with interfaces that the learned potential PET-MAD proposed. The other methods are single points on that structure. The electrodes are strained onto the film, by amounts and in cells that can differ between members. An alloy is one ordered arrangement. A stack with an electrode of pure Fe, Co or Ni has collinear spin, and any other has no spin, even if it's magnetic. A barrier is the distance from the Fermi level to the film's band edge, extrapolated to its outermost cations along the straight line of the electrostatic potential at its middle's atoms, whose slope is the field. In a polar (001) fluorite that line is fitted with a tail from each face, which falls to 31% a plane, so its field is the one that the middle would have without the faces' distortions. The effective screening length is ε₀ times the barrier's change on switching, over the displacement field's. A cubic electrode on a perovskite starts from one registry in both polarities, and otherwise each polarity has its own lowest interfaces. A change in their bonding can outweigh the imperfect screening, and reverse the sign. The barriers' changes on switching also miss our mark. Eight are a mean of 0.7 eV (130%) from measured ones, which is worse than guessing no change. SrRuO₃'s screening length on BaTiO₃ is 2.1 and 3.4 times two measured ones. An electrode twice as thick moved two stacks' changes by 0.05 eV (14 and 10%). Faces of nearly the same energy can have very different barriers, and the search can miss a lower one. Between HfO₂, Hf₀.₅Zr₀.₅O₂ and ZrO₂ on one electrode, beyond the usual shift between those films, 30% of the barriers differed by over 0.25 eV (14% of their mean), and the worst by 2.5 eV, which can reverse the change on switching. So such a difference may come from the face that was found, and not from the film or electrode."], "members": [{"member": "AlN", "note": "Its cell has 25 Å², with an electrode strained by up to 0%.", "r²SCAN+rVV10": 0.003}, {"member": "Al₀.₆₇Sc₀.₃₃N", "note": "Its cell has 83 Å², with an electrode strained by up to 1%.", "r²SCAN+rVV10": -0.003}, {"member": "Al₀.₈₆B₀.₁₄N", "note": "Its cell has 56 Å², with an electrode strained by up to 0%.", "r²SCAN+rVV10": 0.03}, {"member": "Al₀.₈₆Sc₀.₁₄N", "note": "Its cell has 61 Å², with an electrode strained by up to 4%.", "r²SCAN+rVV10": -0.003}, {"member": "GaN", "note": "Its cell has 26 Å², with an electrode strained by up to 3%.", "r²SCAN+rVV10": -0.006}, {"member": "Ga₀.₆₇Sc₀.₃₃N", "note": "Its cell has 85 Å², with an electrode strained by up to 2%.", "r²SCAN+rVV10": -0.011}, {"member": "ZnO", "note": "Its cell has 27 Å², with an electrode strained by up to 4%. It has doubts on carriers that may spill into the film in r²SCAN+rVV10.", "r²SCAN+rVV10": -0.035}, {"member": "Zn₀.₆₇Mg₀.₃₃O", "note": "Its cell has 82 Å², with an electrode strained by up to 0%. It has doubts on carriers that may spill into the film in r²SCAN+rVV10.", "r²SCAN+rVV10": -0.029}]}, {"quantity": "the field along the polarisation, in MV/cm", "methods_and_checks": ["Each is a shorted, periodic stack at 0 K, relaxed in r²SCAN+rVV10 in VASP from one domain, with interfaces that the learned potential PET-MAD proposed. The other methods are single points on that structure. The electrodes are strained onto the film, by amounts and in cells that can differ between members. An alloy is one ordered arrangement. A stack with an electrode of pure Fe, Co or Ni has collinear spin, and any other has no spin, even if it's magnetic. A barrier is the distance from the Fermi level to the film's band edge, extrapolated to its outermost cations along the straight line of the electrostatic potential at its middle's atoms, whose slope is the field. In a polar (001) fluorite that line is fitted with a tail from each face, which falls to 31% a plane, so its field is the one that the middle would have without the faces' distortions. A cubic electrode on a perovskite starts from one registry in both polarities, and otherwise each polarity has its own lowest interfaces. A change in their bonding can outweigh the imperfect screening, and reverse the sign. The barriers' changes on switching also miss our mark. Eight are a mean of 0.7 eV (130%) from measured ones, which is worse than guessing no change. SrRuO₃'s screening length on BaTiO₃ is 2.1 and 3.4 times two measured ones. An electrode twice as thick moved two stacks' changes by 0.05 eV (14 and 10%). Faces of nearly the same energy can have very different barriers, and the search can miss a lower one. Between HfO₂, Hf₀.₅Zr₀.₅O₂ and ZrO₂ on one electrode, beyond the usual shift between those films, 30% of the barriers differed by over 0.25 eV (14% of their mean), and the worst by 2.5 eV, which can reverse the change on switching. So such a difference may come from the face that was found, and not from the film or electrode."], "members": [{"member": "AlN", "note": "Its cell has 25 Å², with an electrode strained by up to 0%.", "r²SCAN+rVV10": -0.47, "PBEsol": -0.28, "LDA": -0.38, "RPBE": -0.33, "TASK": -0.58}, {"member": "Al₀.₆₇Sc₀.₃₃N", "note": "Its cell has 83 Å², with an electrode strained by up to 1%.", "r²SCAN+rVV10": 0.36, "PBEsol": 0.51, "LDA": 0.43, "RPBE": 0.45, "TASK": 0.38}, {"member": "Al₀.₈₆B₀.₁₄N", "note": "Its cell has 56 Å², with an electrode strained by up to 0%.", "r²SCAN+rVV10": -5.32, "PBEsol": -4.66, "LDA": -4.79, "RPBE": -4.78, "TASK": -5.8}, {"member": "Al₀.₈₆Sc₀.₁₄N", "note": "Its cell has 61 Å², with an electrode strained by up to 4%.", "r²SCAN+rVV10": 0.5, "PBEsol": 0.6, "LDA": 0.53, "RPBE": 0.56, "TASK": 0.5}, {"member": "GaN", "note": "Its cell has 26 Å², with an electrode strained by up to 3%.", "r²SCAN+rVV10": 0.92, "PBEsol": 0.94, "LDA": 0.91, "RPBE": 0.91}, {"member": "Ga₀.₆₇Sc₀.₃₃N", "note": "Its cell has 85 Å², with an electrode strained by up to 2%.", "r²SCAN+rVV10": 1.57, "PBEsol": 1.57, "LDA": 1.52, "RPBE": 1.54}, {"member": "ZnO", "note": "Its cell has 27 Å², with an electrode strained by up to 4%. It has doubts on carriers that may spill into the film in r²SCAN+rVV10.", "r²SCAN+rVV10": 3.83, "PBEsol": 3.58, "LDA": 3.58, "RPBE": 3.65}, {"member": "Zn₀.₆₇Mg₀.₃₃O", "note": "Its cell has 82 Å², with an electrode strained by up to 0%. It has doubts on carriers that may spill into the film in r²SCAN+rVV10.", "r²SCAN+rVV10": 3.06, "PBEsol": 3.13, "LDA": 3.06, "RPBE": 3.06}], "agreement": {"margin": 0.3, "all methods": {"on_each_member's_sign": {"agree": 7, "disagree": 0, "too_close_to_tell": 1}, "on_each_pair's_order": {"agree": 27, "disagree": 0, "too_close_to_tell": 1}}, "PBEsol against r²SCAN+rVV10": {"on_each_member's_sign": {"agree": 7, "disagree": 0, "too_close_to_tell": 1}, "on_each_pair's_order": {"agree": 27, "disagree": 0, "too_close_to_tell": 1}, "mean_difference": 0.117, "mean_absolute_difference_as_percent_of_the_mean_size": 9.0, "mean_absolute_difference_in_changes_between_members_as_percent_of_their_mean_size": 9.0}, "LDA against r²SCAN+rVV10": {"on_each_member's_sign": {"agree": 8, "disagree": 0}, "on_each_pair's_order": {"agree": 27, "disagree": 0, "too_close_to_tell": 1}, "mean_difference": 0.0513, "mean_absolute_difference_as_percent_of_the_mean_size": 6.4, "mean_absolute_difference_in_changes_between_members_as_percent_of_their_mean_size": 7.5}, "RPBE against r²SCAN+rVV10": {"on_each_member's_sign": {"agree": 8, "disagree": 0}, "on_each_pair's_order": {"agree": 27, "disagree": 0, "too_close_to_tell": 1}, "mean_difference": 0.0762, "mean_absolute_difference_as_percent_of_the_mean_size": 6.6, "mean_absolute_difference_in_changes_between_members_as_percent_of_their_mean_size": 7.3}, "TASK against r²SCAN+rVV10": {"on_each_member's_sign": {"agree": 4, "disagree": 0}, "on_each_pair's_order": {"agree": 5, "disagree": 0, "too_close_to_tell": 1}, "mean_difference": -0.142, "mean_absolute_difference_as_percent_of_the_mean_size": 9.2, "mean_absolute_difference_in_changes_between_members_as_percent_of_their_mean_size": 8.8}}}, {"quantity": "the electron barrier with the polarisation pointing away from the electrode, where HSE06 was also run in the whole stack, in eV", "methods_and_checks": ["Each is a shorted, periodic stack at 0 K, relaxed in r²SCAN+rVV10 in VASP from one domain, with interfaces that the learned potential PET-MAD proposed. The other methods are single points on that structure. The electrodes are strained onto the film, by amounts and in cells that can differ between members. An alloy is one ordered arrangement. A stack with an electrode of pure Fe, Co or Ni has collinear spin, and any other has no spin, even if it's magnetic. A barrier is the distance from the Fermi level to the film's band edge, extrapolated to its outermost cations along the straight line of the electrostatic potential at its middle's atoms, whose slope is the field. In a polar (001) fluorite that line is fitted with a tail from each face, which falls to 31% a plane, so its field is the one that the middle would have without the faces' distortions. The values with HSE06's edges are r²SCAN+rVV10's, moved by HSE06's shift of the edge in the film's bulk, so for one bulk their changes are r²SCAN+rVV10's own. These ideal interfaces miss our marks against measured ones, which are rough, oxidised and full of defects. Our 52 barriers with HSE06's edges are a mean of 0.6 eV (28%) off, counting three that we couldn't calculate as wholly wrong, and their changes between electrodes 0.47 eV (94%), with 71% of signs right. In GaN the Fermi level always came out too near the valence band, by up to 1.2 eV. In our own tests, HSE06 in the whole stack differed from its edges alone by a mean of 0.15 eV, and by up to 0.7 (25%). An electrode twice as thick moved two stacks' barriers by up to 0.07 eV (3%), and Quantum ESPRESSO matched VASP's PBEsol barriers to a mean of 0.01 eV (under 1%). Faces of nearly the same energy can have very different barriers, and the search can miss a lower one. Between HfO₂, Hf₀.₅Zr₀.₅O₂ and ZrO₂ on one electrode, beyond the usual shift between those films, 30% of the barriers differed by over 0.25 eV (14% of their mean), and the worst by 2.5 eV, which can reverse the change on switching. So such a difference may come from the face that was found, and not from the film or electrode."], "members": [{"member": "AlN", "note": "Its cell has 25 Å², with an electrode strained by up to 0%.", "HSE06's edges on r²SCAN+rVV10's line-up": 3.49, "HSE06 in the whole stack": 3.92}, {"member": "GaN", "note": "Its cell has 26 Å², with an electrode strained by up to 3%.", "HSE06's edges on r²SCAN+rVV10's line-up": 1.64, "HSE06 in the whole stack": 1.97}], "agreement": {"margin": 0.05, "HSE06 in the whole stack against HSE06's edges on r²SCAN+rVV10's line-up": {"on_each_member's_sign": {"agree": 2, "disagree": 0}, "on_each_pair's_order": {"agree": 1, "disagree": 0}, "mean_difference": 0.38, "mean_absolute_difference_as_percent_of_the_mean_size": 14.8, "mean_absolute_difference_in_changes_between_members_as_percent_of_their_mean_size": 5.4}}}, {"quantity": "the electron barrier with the polarisation pointing towards the electrode, where HSE06 was also run in the whole stack, in eV", "methods_and_checks": ["Each is a shorted, periodic stack at 0 K, relaxed in r²SCAN+rVV10 in VASP from one domain, with interfaces that the learned potential PET-MAD proposed. The other methods are single points on that structure. The electrodes are strained onto the film, by amounts and in cells that can differ between members. An alloy is one ordered arrangement. A stack with an electrode of pure Fe, Co or Ni has collinear spin, and any other has no spin, even if it's magnetic. A barrier is the distance from the Fermi level to the film's band edge, extrapolated to its outermost cations along the straight line of the electrostatic potential at its middle's atoms, whose slope is the field. In a polar (001) fluorite that line is fitted with a tail from each face, which falls to 31% a plane, so its field is the one that the middle would have without the faces' distortions. The values with HSE06's edges are r²SCAN+rVV10's, moved by HSE06's shift of the edge in the film's bulk, so for one bulk their changes are r²SCAN+rVV10's own. These ideal interfaces miss our marks against measured ones, which are rough, oxidised and full of defects. Our 52 barriers with HSE06's edges are a mean of 0.6 eV (28%) off, counting three that we couldn't calculate as wholly wrong, and their changes between electrodes 0.47 eV (94%), with 71% of signs right. In GaN the Fermi level always came out too near the valence band, by up to 1.2 eV. In our own tests, HSE06 in the whole stack differed from its edges alone by a mean of 0.15 eV, and by up to 0.7 (25%). An electrode twice as thick moved two stacks' barriers by up to 0.07 eV (3%), and Quantum ESPRESSO matched VASP's PBEsol barriers to a mean of 0.01 eV (under 1%). Faces of nearly the same energy can have very different barriers, and the search can miss a lower one. Between HfO₂, Hf₀.₅Zr₀.₅O₂ and ZrO₂ on one electrode, beyond the usual shift between those films, 30% of the barriers differed by over 0.25 eV (14% of their mean), and the worst by 2.5 eV, which can reverse the change on switching. So such a difference may come from the face that was found, and not from the film or electrode."], "members": [{"member": "AlN", "note": "Its cell has 25 Å², with an electrode strained by up to 0%.", "HSE06's edges on r²SCAN+rVV10's line-up": 3.41, "HSE06 in the whole stack": 3.77}, {"member": "GaN", "note": "Its cell has 26 Å², with an electrode strained by up to 3%.", "HSE06's edges on r²SCAN+rVV10's line-up": 1.81, "HSE06 in the whole stack": 2.03}], "agreement": {"margin": 0.05, "HSE06 in the whole stack against HSE06's edges on r²SCAN+rVV10's line-up": {"on_each_member's_sign": {"agree": 2, "disagree": 0}, "on_each_pair's_order": {"agree": 1, "disagree": 0}, "mean_difference": 0.29, "mean_absolute_difference_as_percent_of_the_mean_size": 11.1, "mean_absolute_difference_in_changes_between_members_as_percent_of_their_mean_size": 8.8}}}]}